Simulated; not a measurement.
{"formula": "BaZnIrO5", "space_group": "C2/c", "property": "refractive index and optical absorption", "method": {"name": "r²SCAN by independent particles, moved to HSE06's gap, without excitons, local fields, phonons or spin–orbit coupling", "program": "dft", "known_error": "We have no test on magnets, and in our tests on 54 other crystals with direct gaps over 1.2 eV, it missed the refractive index measured below the gap by 3% on average."}, "notes": ["Spin–orbit coupling, which is left out, may change the gap and this spectrum.", "The onsets share the error of HSE06's gap. In our one test on a magnet of a 4d or 5d metal HSE06's gap was about 2 eV wider than the measured one, and in 44 magnetic insulators of 3d metals it missed by 0.7 eV on average.", "The remaining notes are on the crystal's structure and ground state.", "With spin–orbit coupling a gap in r²SCAN is usually too narrow, so it needn't be nearer the real one than the gap without.", "The magnetic orders were compared without spin–orbit coupling, which is strong on Ir, and can change which is lowest.", "r²SCAN can choose the wrong magnetic order, or give one to a crystal that really has none."], "caution": "Some of these results are doubtful; see the notes after them.", "values": {"refractive_index_at_long_wavelengths": 2.79, "electronic_permittivity": 7.77, "refractive_index_at_589_nm": 4.13, "refractive_index_at_589_nm_by_polarisation": {"perpendicular to the bc plane": 3.42, "along b": 3.75, "along c": 5.08}, "birefringence_at_long_wavelengths": 0.243, "birefringence_at_589_nm": 1.656, "abbe_number": null, "onset_of_direct_absorption_at_1_per_μm_eV": 1.71, "onset_above_band_gap_eV": 0.15, "onset_of_direct_absorption_at_10_per_μm_eV": 1.95, "direct_absorption_at_589_nm_per_μm": 17, "efficiency_of_an_ideal_solar_cell_0.5_μm_thick_by_direct_absorption_percent": 25.9}, "structure": {"cell": {"a": 6.811, "b": 9.579, "c": 7.312, "beta": 111.02}, "sites": [["Ba", "4e", 0, 0.3386, 0.25], ["Zn", "4e", 0, 0.691, 0.25], ["Ir", "4a", 0, 0, 0], ["O", "4e", 0, 0.0591, 0.25], ["O", "8f", 0.0928, 0.1858, 0.5896], ["O", "8f", 0.2111, 0.4361, 0.9287]], "relaxed_in": "r²SCAN", "starting_structure": "a calculated one from the Alexandria database"}, "ground_state": {"method": "r²SCAN", "program": "dft", "energy_above_hull_meV_per_atom": 61, "magnetic_order": "antiferromagnetic"}, "notes_on_the_results": {"notes": ["Every transition is moved up by 1.14 eV, which makes the least direct gap 1.67 eV, as in HSE06. The band gap in HSE06 is 1.56 eV, and without phonons nothing is absorbed between the two.", "The transition across r²SCAN's least direct gap is weak: its Kane energy 2|p|²/m is 0.04 eV, as a mean over polarisations. That is summed over the 2 transitions within about 0.03 eV of the lowest. The first transition at that point whose mean Kane energy is 1 eV or more lies 1.55 eV higher.", "The polarisations' onsets lie close together: their spread, from where one reaches 1 per μm to where all do, is 0.04 eV.", "Up to 9 eV, the mean ε₂, smoothed by 0.1 eV, has peaks of 15 at 2.3 eV, 11 at 3.3 eV, 3.7 at 7.3 eV and 3.6 at 8.6 eV.", "Light of 589 nm lies above the direct gap, so the index there is the real part of a complex one, which we haven't tested and which can change fast with the wavelength. The mean index doesn't rise from 656 nm to 486, where it is 3.71 and 1.97, so it has no Abbe number.", "Sunlight (AM1.5G) offers 26.8 mA/cm² above the band gap of 1.56 eV, of which a film 500 nm thick on a mirror, with no reflection at its front, absorbs 22.3 by direct transitions. With only the radiative loss of a perfect absorber with that gap, a film's efficiency would be 25.9%. That is as uncertain as the absorption near the edge.", "The shift exceeds the gap that it corrects, so the strength of the absorption near the edge is uncertain. Where that absorption is strong, the index is uncertain too, even at long wavelengths. In a magnet one shift for all transitions is crude, and those within an ion's own shell, which colour many such crystals, are missing. If p, d or f levels of Ir form a band edge, spin–orbit coupling mixes them, which can brighten a weak or forbidden transition, though not one that parity forbids.", "HSE06 can hold up moments and open a false gap in a compound of a 4d or 5d metal that is really a metal, as many ruthenates and molybdates are.", "The remaining notes are on the crystal's structure and ground state.", "The ground state's band edges weren't searched for again with spin–orbit coupling, so its gap with that may be too wide.", "Without a U, the gap in r²SCAN of a compound with moments on an open d shell can be several times too narrow."]}, "run_times": {"this_property": ["HSE06 single point with band energies (32 atoms, 20 k-points, bands at 9 k-points, spin-polarised): 99 s on 16 vCPUs (AMD EPYC).", "r²SCAN single point with independent-particle optics (32 atoms, 96 k-points, 24-point k-mesh for the optics, 274 bands, k·p interpolation between the k-points, spin-polarised): 1.8 min on 16 vCPUs (AMD EPYC).", "r²SCAN single point with independent-particle optics (32 atoms, 96 k-points, 1 k-point for the optics, 81 empty bands, spin-polarised): 51 s on 16 vCPUs (AMD EPYC).", "Together these used 68 vCPU-minutes."]}}